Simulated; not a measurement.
{"formula": "NbVO4", "space_group": "P2/c", "property": "relaxed structure and formation energy", "method": {"name": "r²SCAN+U (U = 1 eV on V)", "program": "dft", "known_error": "On oxides and halides with a U in our tests, it missed measured formation enthalpies by 0.03 eV per atom and volumes by 1% on average. Its competing phases and elements may have used one too. Put on one zero, their energies agreed within 0.13 meV per atom in nine of ten, but about one magnetic run in fifty ended in another state."}, "notes": ["A learned potential took the relaxation's first steps, and DFT finished it. No distortion of lower symmetry was looked for, except any that an order of spins or orbitals brings, so the crystal may be unstable against one.", "The hull is built from a list of measured and predicted phases of these elements, in the same method. Most of those were relaxed by a learned potential and then loosely by DFT, which in a few left the potential's cell as it was.", "The energies of the metals with a U, and of O₂, F₂ and Cl₂, each have a shift that is fitted to measured formation enthalpies.", "A label such as O1 counts that element's sites, in the structure's order.", "The formation energy is relative to bcc Nb, V's fitted energy and O₂'s fitted energy.", "Its gap is called direct or indirect in the zone of the magnetic cell, which is twice as large as the crystal's primitive cell and folds its bands.", "In our tests on oxides, the gap in r²SCAN with a U missed measured ones by 0.5 eV on average, and was about as often too wide as too narrow.", "r²SCAN+U can choose the wrong magnetic order, or give one to a crystal that really has none."], "caution": "Some of these results are doubtful; see the notes after them.", "structure": {"cell": {"a": 4.655, "b": 5.588, "c": 5.044, "beta": 91.82}, "sites": [["Nb", "2e", 0, 0.1814, 0.25], ["V", "2f", 0.5, 0.6566, 0.25], ["O", "4g", 0.2245, 0.1164, 0.5816], ["O", "4g", 0.2696, 0.3831, 0.0891]], "relaxed_in": "r²SCAN+U (U = 1 eV on V)", "before_relaxation": {"source": "a calculated one from the Open Quantum Materials Database", "space_group": "P2/c", "cell": {"a": 4.691, "b": 5.636, "c": 5.067, "beta": 91.57}, "sites": [["Nb", "2e", 0, 0.182, 0.25], ["V", "2f", 0.5, 0.6585, 0.25], ["O", "4g", 0.225, 0.1136, 0.5815], ["O", "4g", 0.2695, 0.3857, 0.0862]]}}, "values": {"formation_energy_eV_per_atom": -2.839, "energy_above_hull_meV_per_atom": 0, "band_gap_eV": 1.44, "gap_is_direct": false, "least_direct_gap_eV": 1.51, "density_g_per_cm3": 5.26, "volume_Å3_per_atom": 10.93, "magnetic_order": "antiferromagnetic", "kind_of_order_is_decided_in_this_method": true, "net_moment_μB_per_formula_unit": 0.0, "dimensions_of_bonding": 3, "is_polar": false, "nearest_neighbours_Å": {"Nb–O": 1.89, "V–O": 1.98}, "neighbours": {"Nb": "6 O (2 at 1.89, 2 at 1.98 and 2 at 2.15 Å) [NbO₆ octahedron, uneven bonds, angles 77 to 107°]", "V": "6 O (2 at 1.98, 2 at 2.02 and 2 at 2.06 Å) [VO₆ octahedron, angles 82 to 100°]", "O1": "1 V at 1.98 Å and 2 Nb at 1.98 and 2.15 Å", "O2": "1 Nb at 1.89 Å and 2 V at 2.02 and 2.06 Å"}, "shortest_distances_of_other_pairs_Å": {"V–V": 3.07, "Nb–Nb": 3.24, "Nb–V": 3.5}, "lowest_mixture_of_other_formulas": [{"formula": "Nb2O5", "space_group": "C2/c", "share_of_atoms": 0.583, "formation_energy_eV_per_atom": -2.995, "structure_is_from": "the Materials Project"}, {"formula": "V2O3", "space_group": "C2/c", "share_of_atoms": 0.417, "formation_energy_eV_per_atom": -2.517, "structure_is_from": "the Materials Project"}], "energy_above_that_mixture_meV_per_atom": -43}, "notes_on_the_results": {"notes": ["Through its 6 O, Nb shares edges with 2 Nb, and corners with 8 V. Through its 6 O, V shares edges with 2 V, and corners with 8 Nb.", "Another structure of this formula, one from OQMD in space group C2/m, lies 4 meV per atom above the crystal, which counts as a tie, and its volume is about 17% larger.", "Occupations of the d shells' natural orbitals, out of 1 for each spin, with U = 1 eV on V: V, majority 0.97 × 2, 0.26, 0.21, 0.14 and minority 0.22, 0.19, 0.10, 0.07, 0.06.", "The electrons with a U may settle in several states, and this is the lowest that a search found in this cell."]}, "run_times": {"relaxation_and_ground_state": ["The learned potential PET-OMat, first guess at the structure, which DFT may not use (12 atoms): 11 s on 4 vCPUs (AMD EPYC).", "r²SCAN+U single point, 15 runs: from 8 s (12 atoms, 72 k-points, light settings) to 24 s (24 atoms, 36 k-points, spin-polarised, light settings) on 4 vCPUs (AMD EPYC), summing to 3.7 min.", "r²SCAN+U single point, 9 runs (spin-polarised): from 9 s (24 atoms, 40 k-points, light settings) to 26 s (24 atoms, 150 k-points) on 16 vCPUs (AMD EPYC), summing to 2.2 min.", "r²SCAN+U search for the lowest filling of the orbitals, 2 runs (spin-polarised, light settings): 8 s (24 atoms, 12 k-points) and 65 s (12 atoms, 24 k-points) on 4 vCPUs (AMD EPYC).", "r²SCAN+U relaxation, 2 runs (spin-polarised): 12 s (12 atoms, 72 k-points, 7 steps) and 23 s (24 atoms, 36 k-points, 6 steps) on 16 vCPUs (AMD EPYC).", "r²SCAN+U single point with band energies, 3 runs (24 atoms, 150 k-points, spin-polarised): from 24 s (bands at 11 k-points) to 47 s (bands at 91 k-points) on 16 vCPUs (AMD EPYC), summing to 1.7 min.", "Together these used 92 vCPU-minutes."]}}